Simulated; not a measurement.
{"material": "Al0.67Sc0.33N with B on 16.7% of the cation sites, as a (0001) film at 0% biaxial strain", "wanted": "its permittivity, stiffness and piezoelectric constants", "series": ["Wurtzites with 8 B on cation sites, in a cell of 48 formula units, as a film at 0% strain: the host changes", "Al0.67Sc0.33N with n B on cation sites, in a cell of 48 formula units, as a film at 0% strain: the number n changes", "Al0.67Sc0.33N with 8 X on cation sites, in a cell of 48 formula units, as a film at 0% strain: the element X changes", "Al0.67Sc0.33N with 8 B on cation sites, in a cell of 48 formula units, as a film: the strain changes"], "method": "Plane-wave PAW DFT in our DFT code, at 0 K, in a neutral periodic cell of 48 formula units, Al24Sc16B8N48, with a smooth cutoff centred at 570 eV (510 in HSE06). Structures were searched with the learned potential PET-MAD, and relaxed on the forces of r²SCAN+rVV10. The cations are in one fixed quasi-random arrangement. The film is a bulk cell with no surfaces, whose plane is held at this strain from the same composition's stress-free wurtzite phase (positive is tensile). Its height is free. Values in r²SCAN, PBEsol and LDA are each relaxed again in that functional, on its own lattice. Gaps are between the last filled and the first empty level on four k-points that include Γ, after a search for lower electronic states, and HSE06's are on the r²SCAN+rVV10 structures. Optical permittivities and Born charges are by perturbation theory, on k-points that our DFT code refines. The ions' harmonic response, the stiffness and the Berry phases are by finite differences on the k-point (¼, ¼, ¼).", "definitions": "Permittivities are relative and at fixed strain, stiffnesses are at fixed field, and piezoelectric constants are the proper ones. All are those of one domain, with no part from moving walls, hopping defects or a change of phase. Axis 3 is c, from a cation to the anion that it bonds along c, and the tensors are averaged about it. d33f = e33/C33 and e31f = e31 − e33·C13/C33 are a clamped film's, kt² = e33²/(e33² + ε₀·ε33·C33), and the sound speed is the longitudinal one at open circuit. Stiffnesses are the slopes of the stress in the strained state, and C13 is that of σ3. The effective polar frequency is that at which one vibration with all the Born charges' strength would give the ions' part of the permittivity. The shifts are means along axis 3, for a field or a strain along it, and linearity is tested only there. Coordinations are Hoppe's effective ones.", "known_errors": ["Mean errors of r²SCAN+rVV10 against measurements at room temperature, with marks that were set beforehand: undoped wurtzites' stiffness, 5% on 15 values (mark 10%); undoped wurtzites' piezoelectric constants, 17% on 6 values (mark 20%); undoped wurtzites' static permittivity, 8% on 5 values (mark 15%); AlScN's stiffness, 5% on 14 values (mark 10%) and 8% on 6 changes with doping (mark 50%); AlScN's piezoelectric constants e, 10% on 11 values (mark 20%) and 22% on 2 changes with doping (mark 50%); AlScN's piezoelectric constants d, 13% on 7 values (mark 30%); d33 in wurtzite alloys other than AlScN, 57% on 4 values (mark 30%), which misses; their gain in d33, 37% on 6 changes with doping (mark 50%); AlN alloys' coupling, 36% on 7 values (mark 30%) and 65% on 2 changes with doping (mark 50%), which misses; AlN alloys' sound speed, 6% on 5 values (mark 7%) and 20% on 3 changes with doping (mark 50%); AlN alloys' static permittivity, 19% on 8 values (mark 20%); wurtzites' optical permittivity, 12% on 11 values (mark 10%) and 37% on 5 changes with doping (mark 50%), which misses.", "For AlN and its alloys alone, the sizes were off by these amounts: static permittivity −35 to +15% (9 values); constants e −13 to +24% (14 values); constants d −22 to +28% (9 values); coupling −4 to +94% (7 values); stiffness −16 to +14% (19 values); optical permittivity −6 to −3% (3 values).", "Most alloys' measured values are films' or resonators', and laboratories differ by up to about half, so that error may not all be the method's. Strained films, GaN's piezoelectric constants and hosts other than AlN, GaN and ZnO weren't checked against measurements.", "Against denser k-meshes, in three alloys, the semilocal permittivities, stiffnesses and e33 moved by 0.2% at most, and the shears' e by under 2%.", "In 8 polar cells VASP, along our DFT code's patterns of shifts, differed on average by 12.6% in the ions' part of ε33, 1.2% in e33 and 0.3% in C33.", "In 12 nitride alloys, the standard deviation between two or three quasi-random arrangements was 0 to 8% in e33, 1 to 12% in d33f and 0 to 5% in ε33."], "phases": {"wurtzite": {"static_permittivity_33": {"r²SCAN+rVV10": 16.51, "r²SCAN": 16.55, "PBEsol": 18.04, "LDA": 17.74}, "static_permittivity_11": {"r²SCAN+rVV10": 11.19, "r²SCAN": 11.31, "PBEsol": 11.74, "LDA": 11.52}, "optical_permittivity_33": {"r²SCAN+rVV10": 5.4, "r²SCAN": 5.37, "PBEsol": 5.97, "LDA": 5.93}, "optical_permittivity_11": {"r²SCAN+rVV10": 5.3, "r²SCAN": 5.28, "PBEsol": 5.81, "LDA": 5.79}, "e33_C_per_m2": {"r²SCAN+rVV10": 2.5, "r²SCAN": 2.38, "PBEsol": 2.71, "LDA": 2.88}, "e31_C_per_m2": {"r²SCAN+rVV10": -0.65, "r²SCAN": -0.61, "PBEsol": -0.7, "LDA": -0.74}, "e15_C_per_m2": {"r²SCAN+rVV10": -0.18, "r²SCAN": -0.15, "PBEsol": -0.2, "LDA": -0.21}, "d33f_pm_per_V": {"r²SCAN+rVV10": 12.18, "r²SCAN": 11.5, "PBEsol": 14.79, "LDA": 15.41}, "e31f_C_per_m2": {"r²SCAN+rVV10": -2.18, "r²SCAN": -2.01, "PBEsol": -2.55, "LDA": -2.8}, "thickness_coupling_kt2_percent": {"r²SCAN+rVV10": 17.2, "r²SCAN": 15.7, "PBEsol": 20.1, "LDA": 22.1}, "C33_GPa": {"r²SCAN+rVV10": 205, "r²SCAN": 207, "PBEsol": 183, "LDA": 187}, "C11_GPa": {"r²SCAN+rVV10": 292, "r²SCAN": 289, "PBEsol": 277, "LDA": 291}, "C12_GPa": {"r²SCAN+rVV10": 154, "r²SCAN": 150, "PBEsol": 149, "LDA": 159}, "C13_GPa": {"r²SCAN+rVV10": 125, "r²SCAN": 121, "PBEsol": 125, "LDA": 134}, "C44_GPa": {"r²SCAN+rVV10": 97, "r²SCAN": 96, "PBEsol": 92, "LDA": 97}, "sound_speed_along_c_km_per_s": {"r²SCAN+rVV10": 8.56, "r²SCAN": 8.53, "PBEsol": 8.22, "LDA": 8.3}, "gap_eV": {"r²SCAN+rVV10": 2.53, "r²SCAN": 2.51, "PBEsol": 2.22, "LDA": 2.2, "HSE06": 3.39}, "lattice_constants_A": {"r²SCAN+rVV10": [3.218, 4.843], "r²SCAN": [3.221, 4.863], "PBEsol": [3.222, 4.819], "LDA": [3.199, 4.764]}, "what_explains_them_in_r²SCAN+rVV10": {"c_over_a": 1.505, "mean_u": 0.4084, "least_and_most_buckling_of_a_column_A": [-0.1, 0.75], "volume_per_cation_site_A3": 21.72, "density_g_per_cm3": 3.386, "by_element": {"Al": {"coordination": 4.0, "bond_A": 1.898, "bader_charge_e": 2.49, "born_charge_11_33_e": [2.64, 2.8], "shift_against_N_pm_per_MV_per_cm": 0.34, "shift_against_N_pm_per_percent_of_strain": 1.23}, "Sc": {"coordination": 4.1, "bond_A": 2.094, "bader_charge_e": 1.89, "born_charge_11_33_e": [3.17, 3.4], "shift_against_N_pm_per_MV_per_cm": 0.66, "shift_against_N_pm_per_percent_of_strain": 1.95}, "B": {"coordination": 3.1, "bond_A": 1.538, "bader_charge_e": 2.23, "born_charge_11_33_e": [2.49, 2.2], "shift_against_N_pm_per_MV_per_cm": 0.24, "shift_against_N_pm_per_percent_of_strain": 0.14}, "N": {"coordination": 2.8, "bond_A": 1.782, "bader_charge_e": -2.25, "born_charge_11_33_e": [-2.79, -2.9]}}, "mean_stress_in_the_plane_GPa": 0.0, "effective_polar_frequency_11_33_per_cm": [582, 434], "ions'_part_of_the_permittivity_33": {"linear": 11.11, "between fields of ±1 MV/cm": 11.08}, "with_the_ions_clamped": {"e33_C_per_m2": -0.44, "C33_GPa": 389}, "ions'_part_of_e33_C_per_m2": {"linear": 2.94, "between strains of ±0.5%": 2.94}}}}, "changes": {"from": "Al0.67Sc0.33N with B on 16.7% of the cation sites, stress-free", "the wurtzite phase's static permittivity along c": {"r²SCAN+rVV10": 0.0, "r²SCAN": 0.0, "PBEsol": 0.0, "LDA": 0.02, "methods_agree_on_the_sign": "too close to tell"}, "the wurtzite phase's e33, in C/m²": {"r²SCAN+rVV10": 0.0, "r²SCAN": 0.01, "PBEsol": 0.0, "LDA": 0.01, "methods_agree_on_the_sign": "too close to tell"}, "the wurtzite phase's d33 with its plane clamped, in pm/V": {"r²SCAN+rVV10": -0.01, "r²SCAN": 0.03, "PBEsol": 0.0, "LDA": 0.07, "methods_agree_on_the_sign": "too close to tell"}, "the wurtzite phase's thickness coupling kt², in %": {"r²SCAN+rVV10": 0.0, "r²SCAN": 0.0, "PBEsol": 0.1, "LDA": 0.2, "methods_agree_on_the_sign": "too close to tell"}, "the wurtzite phase's C33, in GPa": {"r²SCAN+rVV10": 0, "r²SCAN": 0, "PBEsol": 0, "LDA": 0, "methods_agree_on_the_sign": "too close to tell"}}, "r²SCAN+rVV10_structure_of_the_wurtzite_phase": {"cell_A": [[9.654, 0.0, 0.0], [0.0, 11.148, 0.0], [0.0, 0.0, 9.687]], "fractional_positions": {"Al": "0.0003 0.0161 0.0013; 0.1726 0.2464 0.0094; 0.0046 0.1712 0.2598; 0.9939 0.0235 0.5114; 0.9902 0.1914 0.7538; 0.1571 0.9278 0.2574; 0.9855 0.4948 0.5211; 0.9969 0.6646 0.7268; 0.1641 0.9285 0.7541; 0.3392 0.1677 0.2755; 0.5142 0.4113 0.2560; 0.5174 0.2514 0.5038; 0.3434 0.5001 0.0212; 0.5120 0.7368 0.9979; 0.5284 0.9160 0.2668; 0.5281 0.7403 0.5208; 0.5151 0.9012 0.7464; 0.8272 0.2484 0.9984; 0.6763 0.1651 0.2688; 0.8288 0.2659 0.5095; 0.6723 0.1624 0.7351; 0.8441 0.9243 0.2720; 0.6818 0.4975 0.5179; 0.8433 0.9183 0.7364", "Sc": "0.1540 0.4210 0.2231; 0.9999 0.4880 0.9416; 0.1554 0.7554 0.9981; 0.1374 0.7569 0.4860; 0.3454 0.0012 0.9963; 0.5043 0.2543 0.9897; 0.3500 0.9882 0.4874; 0.3217 0.1732 0.7098; 0.4978 0.4270 0.7420; 0.3439 0.6826 0.2463; 0.3256 0.4911 0.4732; 0.3233 0.6626 0.7424; 0.6802 0.9949 0.9997; 0.8362 0.4252 0.2355; 0.8315 0.7463 0.9773; 0.6992 0.6658 0.2576", "B": "0.1029 0.2849 0.5173; 0.1588 0.4206 0.7008; 0.9961 0.6857 0.2110; 0.6879 0.9584 0.5254; 0.7774 0.4027 0.7821; 0.6502 0.4990 0.0008; 0.8154 0.6945 0.5603; 0.6689 0.6496 0.7749", "N": "0.9982 0.0107 0.2004; 0.1745 0.2300 0.2023; 0.0039 0.1918 0.4602; 0.1301 0.4005 0.4449; 0.0041 0.0233 0.7021; 0.1345 0.2848 0.6689; 0.0009 0.1843 0.9453; 0.1828 0.4124 0.9998; 0.9871 0.5537 0.1934; 0.1361 0.7529 0.2265; 0.9561 0.6600 0.5229; 0.1439 0.9351 0.4488; 0.0336 0.4930 0.7157; 0.1525 0.7670 0.7080; 0.9998 0.6637 0.9199; 0.1593 0.9341 0.9506; 0.3470 0.9899 0.2316; 0.5060 0.2456 0.2108; 0.3535 0.1696 0.4699; 0.5221 0.4194 0.4583; 0.3446 0.9808 0.7051; 0.5133 0.2507 0.7026; 0.3237 0.1736 0.9300; 0.5097 0.4379 0.9564; 0.3480 0.4977 0.2296; 0.5300 0.7606 0.1939; 0.3474 0.6832 0.4681; 0.5552 0.9034 0.4657; 0.2968 0.4767 0.6905; 0.5323 0.7189 0.7146; 0.3392 0.6627 0.9750; 0.5153 0.8943 0.9371; 0.6804 0.0030 0.2111; 0.8395 0.2429 0.1918; 0.6796 0.1809 0.4577; 0.8325 0.4222 0.4479; 0.6749 0.9917 0.6802; 0.8212 0.2805 0.7092; 0.6783 0.1628 0.9297; 0.7869 0.4118 0.9355; 0.6562 0.4986 0.1655; 0.8710 0.7643 0.1974; 0.6933 0.6613 0.4743; 0.8267 0.9437 0.4668; 0.6986 0.5030 0.7109; 0.8051 0.7330 0.7114; 0.6594 0.6339 0.9358; 0.8571 0.9230 0.9283"}}, "run_times": ["one phase's search with PET-MAD, and its r²SCAN+rVV10 relaxations in our DFT code, 2 runs (96 atoms): 191 to 359 s each on 8 vCPUs (AMD EPYC).", "one phase's r²SCAN+rVV10 relaxations in our DFT code as a clamped film, with starts and steps from PET-MAD (96 atoms): 177 s on 8 vCPUs (AMD EPYC).", "r²SCAN+rVV10 relaxations and responses to fields and strains, for 1 phase, in our DFT code (96 atoms): 1,100 s on 16 vCPUs (AMD EPYC).", "the phases relaxed again in r²SCAN, in our DFT code, with steps from PET-MAD (96 atoms): 141 s on 8 vCPUs (AMD EPYC).", "r²SCAN relaxations and responses to fields and strains, for 1 phase, in our DFT code (96 atoms): 597 s on 16 vCPUs (AMD EPYC).", "the phases relaxed again in PBEsol, in our DFT code, with steps from PET-MAD (96 atoms): 79 s on 8 vCPUs (AMD EPYC).", "PBEsol relaxations and responses to fields and strains, for 1 phase, in our DFT code (96 atoms): 336 s on 16 vCPUs (AMD EPYC).", "the phases relaxed again in LDA, in our DFT code, with steps from PET-MAD (96 atoms): 94 s on 8 vCPUs (AMD EPYC).", "LDA relaxations and responses to fields and strains, for 1 phase, in our DFT code (96 atoms): 397 s on 16 vCPUs (Intel Xeon).", "HSE06 single points in our DFT code, with a search for lower electronic states (96 atoms): 15 s on one H200."]}